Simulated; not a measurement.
{"film": "RhSi", "face": "MnP-type RhSi(011)", "precursor": "Rh(CH2CHCH2)(CO)2", "co_reactants": ["SiH4", "H2"], "about": "A calculated cycle of thermal atomic layer deposition (ALD), in growth on one face of the film itself, so it says nothing of nucleation on another material. Its values are calculated, and use a measurement only where they say so. The precursor and the process may never have been tried, and volatility wasn't calculated. * marks an adsorbed species, (g) a gas and (s) a solid. Formulas show which atoms are joined, and no multiple bonds.", "caveat": "In rev-vdW-DF2's tests of this slab with Cl, CO and an adatom, a finer k-mesh than the energies' moved an energy of adsorption by up to 0.02 eV (1.2%), and more held layers by 0.05 eV (3.8%), where the percentages are of those energies' mean size. The film is taken to be this form of the crystal, though it may grow in another, or be amorphous.", "series": ["Thermal ALD on MnP-type RhSi(011) with SiH4 and then H2, in which the metal's precursor changes", "Thermal ALD on MnP-type RhSi(011) from Rh(CH2CHCH2)(CO)2, in which the co-reactant changes", "Thermal ALD from Rh(CH2CHCH2)(CO)2 and SiH4 and then H2, in which the film or its face changes"], "conditions": "Rh(CH2CHCH2)(CO)2 at 10 Pa for 2 s, then SiH4 at 100 Pa for 10 s, then H2 at 100 Pa for 10 s, each followed by 5 s in vacuum.", "method": {"slab": "The slab was cut from the crystal at rev-vdW-DF2's lattice (a = 5.570, b = 3.107, c = 6.393 Å), and is 7.0 Å thick, with its lowest 50% of atoms held and Si outermost. In rev-vdW-DF2 it had the lowest surface energy of 38 endings of 9 low-index faces that aren't polar, each in its smallest cell, at chemical potentials midway between those of the film's equilibria with its two neighbouring solids.", "dft": "Plane-wave PAW DFT in our DFT code. Each adsorbed fragment and each step was calculated alone on a slab about 11 to 14 Å wide. Learned potentials proposed poses and paths, and rev-vdW-DF2 gave the structures and the adsorbates' harmonic vibrations. r²SCAN+rVV10, optB88-vdW and RPBE are single points on those. optB88-vdW is close kin to rev-vdW-DF2, so their agreement shows little. RPBE has no dispersion, and can leave a molecule unbound on those structures, which acts as a false barrier to its landing, so its kinetics means little for bulky precursors.", "network": "The steps were listed by rule: the loss of each ligand, the scissions of small fragments, chosen transfers of H and of ligands, and the ways to volatile products. A step outside that list may be faster. A metal complex or silane that any of our cycles doses is taken only in the pose in which it lands, even where a step makes it on the face. Some have a form that is lower by 0.2 to about 2 eV, so such a step can be far too slow. A larger ligand breaks down only by the one or two routes that a rough search with the learned potential PET-MAD found easiest, and takes H in one order. That choice matters: for one Ru precursor, adding other cycles' carbon fragments cut the growth 7 to 600 times, and the precursor's own deposition thousands of times.", "rates": "Harmonic transition-state theory, on the adsorbates' own modes less a saddle's lowest, with those under 50 cm⁻¹ raised to that, and ideal gases with their full entropy. There's no tunnelling, and equivalent paths count once. Diffusion and a molecule's landing in its adsorbed state are assumed to have no barrier. An atom joins or leaves a solid, with no barrier, as a bare adatom. On a flat face a lone one usually lies well above the solid, so the last ligand may leave more easily at a real step or island. A metal atom can also do so with one of the face's O, as at a kink, and in a further run with one halogen. Either can give etching, which may or may not be real. Where DFT's layers of a compound film's own elements, or of Al or Zn, gather into islands, atoms also pass straight between those and the solids, which can speed etching as well as growth, though a step's values are a lone adatom's. Other atoms first have to leave theirs.", "simulation": "Our own mean-field rate equations, with 15 sites a nm² and nothing fitted to measurements, ran from the clean face for up to 100 cycles. Residues can go on building up for thousands, so even a growth that isn't marked as still changing may later fall, or stop. By-products never return, one with a metal, Si or B but no C or H leaves no faster than its vapour pressure in that functional allows (where it isn't also a reactant, and the calculated solids and 100 Pa of O2 can make it up; RPBE's is often many powers of ten above the others', and can give false etching), and the face keeps its structure. In a cycle, residues stay on top and block the face, and a solid that their chemical potentials favour is only noted. The precursor was also run by itself, on the steps that all its cycles on this face share, and once more with its metal's carbides, nitrides, oxides and phosphides free to grow and one atomic layer of the film within reach. Any carbon of its own can also become graphite, with no barrier, in a third such run, and in no other. In those three its own O, and its N except on a nitride, are crowded as its other fragments are. No other solid has a surface of its own, so the model can miss the growth of an oxide that ends a real window. The cycles ended sooner only where they repeated exactly, or were very slow to integrate. Any others are marked as still changing if their deposit varied by over 5% plus 0.005 atoms a nm² in the last 30, unless they swing. A swing's mean can depend on the time steps. The metal and each calculated compound of the film's two elements can grow, with no barrier to nucleation or to mixing, though a bare metal atom reaches a compound only through its pure solid, and one atomic layer of the earlier film can react in each cycle, or in the whole of a reactant's run by itself. Many windows rest on that depth. Si or B that nothing takes up stays adsorbed, so its dose limits itself by assumption. Bare foreign adatoms that are under 1e-20 a site name no solid, unless the face also holds islands of them, or bare carbon chains.", "crowding": "A fragment's binding weakens as in DFT's layers of it, or of one with the same two or more atoms other than H, and steeply beyond the densest, which a small cell can make too sharp for a large ligand. Any other, and NH3, is raised by the layer's spreading pressure times its van der Waals footprint, and if it's volatile by at most its binding. Any attraction in DFT's layers is left out, unless single atoms gather into islands. A gas with a calculated vapour pressure counts as volatile above 1e-4 Pa, a sharp switch that can itself start or stop the growth. Only this cycle's own layers lend their curves, so another cycle on this face may crowd the same fragment differently. A molecule that may lie on top of the layer takes almost no room, so one that evaporates slowly can pile up past a layer. A metal complex's saddle is raised as its reactants are, and any other by the mean of its two sides. There are no hydrogen bonds between unlike species, so NH3 and H2O are hindered too much. In 5678 of our rev-vdW-DF2 calculations of a fragment or a saddle in a layer of another, made after this rule was chosen, the mean rise was 0.52 eV, and 0.80 eV by this rule, whose mean error was 0.50 eV (77% of the rises' mean size). 40% of those layers were of O, CO, Cl or F, and 75% on pure metals. A full layer can jam, since a step's products need their whole size in it, which can give a false lack of growth. Growth can be very sensitive to those sizes: making one residue 7% smaller cut one cycle's a hundredfold, and giving fragments that differ only in H their own sizes, in place of one, moved some onsets by over 200 K, in several functionals alike. The model also assumes that H crowds only H, that bare metal atoms crowd only each other, that a co-reactant's own O, N, halogen, Si, B, Al or Zn species crowd only each other (but for O beside a halide or oxide precursor), and that all the rest crowd each other. In DFT's layers those groups do crowd each other. The assumption stands in for a real layer's defects and for reactions on top of it, so the groups' amounts can add up to more than a real face holds. One further run has a single group. Where a layer was calculated in two cells, and its lone fragment binds more strongly in the wider one than in the narrower, that gain is left out, as is any smaller repulsion."}, "checks_against_measurements": ["This model missed our pass mark against published processes (70% of each outcome right, and temperatures within 50 K, better than guessing their median and 75% in order). So did an earlier version, whose cases guided its changes. It ran at its own doses, on flat faces, and is fitted to no case, but wasn't built blind to any. Growth counted, self-limited or not, at any temperature that the paper tried, unless one foreign solid stayed favoured. The figures are rev-vdW-DF2's. Its new cases are too few for a pass. Of 6 processes that grew the metal, it grew it in 3, but all of those are just old cases with one more dose. In 6 that grew an oxide or a nitride, it grew no metal, but nothing else either. For 7 precursors, its temperatures of decomposition were a mean 219 K from the published ones (42% of the absolute temperature; +162 K with its sign), or 120 K (23%; +40 K) if their carbon can become graphite, against 85 K for guessing their median. Many of the published ones are only upper bounds, and one is disputed. On the old cases, which are no test of the changes, it grew the metal in 19 of the 24 that did (RPBE in 4, and rev-vdW-DF2 in 2 if every adsorbate crowds every other), and wrongly in 3 of the 11 that didn't. It was off by 78 K (16%; +58 K) in 18 lowest reported temperatures of growth, against 47 K for guessing, and by 267 K (50%; +255 K) in 8 of decomposition, or 126 K (24%; +37 K) with graphite, against 86 K. Temperatures outside 50 to 650 °C count as those ends, and without graphite 9 of the 15 precursors didn't decompose below 650 °C. Most of the processes that grew the metal burn the ligands of Ru, Rh or Ir, and none confirms the model's growth from a chloride, or of a silicide or an aluminide.", "Against the tabulated enthalpies of 26 whole reactions of 12 precursors (halides, carbonyls and RuO₄), for each molecule of precursor, the mean absolute error was 1.57 eV (47% of the mean size) in rev-vdW-DF2, 1.59 (47%) in r²SCAN+rVV10, 1.94 (57%) in optB88-vdW and 1.76 (52%) in RPBE. Every one was too far uphill in every method, so the methods' spread doesn't show this error. VASP repeated three of them in all but RPBE, and was a further 0.05 to 0.36 eV uphill (2% to 13% of the error). In rev-vdW-DF2, 93 differences between them of over 0.3 eV (5.1 on average) were 15% off, and 95% had the right sign. So rev-vdW-DF2 missed our pass mark (0.5 eV and 15%). For 3 that burn two precursors' ligands, the mean absolute error was 5.53 eV (8.9% of the mean size) in rev-vdW-DF2, 4.46 (7.1%) in r²SCAN+rVV10, 5.67 (9.1%) in optB88-vdW and 4.88 (7.8%) in RPBE. So rev-vdW-DF2 missed our pass mark (the same).", "Against 15 barriers of small molecules on Ru, Rh, Ir and NiAl, derived from measurements (three are those of functionals that match molecular beams, one of them RPBE), the mean absolute error was 0.41 eV (46% of the mean size) in rev-vdW-DF2, 0.50 (55%) in r²SCAN+rVV10, 0.35 (39%) in optB88-vdW and 0.16 (18%) in RPBE. On average rev-vdW-DF2 put the 7 from the gas 0.56 eV (77%) too low, the 5 splittings on the surface 0.29 eV (31%) too low and the 3 recombinations 0.28 eV (22%) too high. In rev-vdW-DF2, 29 differences between them of over 0.2 eV (0.87 on average) were 58% off, and 86% had the right sign. So rev-vdW-DF2 missed our pass mark (0.2 eV and 25%, with differences under 50% off and 85% right in sign). RPBE met it. Trends between faces are barely tested. No measured case had a halogen, a precursor or a large ligand, or was on Mo or a silicide.", "Against 9 binding energies of H, O and small molecules on Ru, Rh and Ir, derived from measurements, the mean absolute error was 0.33 eV (29% of the mean size) in rev-vdW-DF2, 0.49 (43%) in r²SCAN+rVV10, 0.33 (29%) in optB88-vdW and 0.29 (25%) in RPBE. In rev-vdW-DF2, all of them were too strong. RPBE's error is mostly that of NH₃ and two alkanes, which it binds too weakly or not at all. In rev-vdW-DF2, 7 differences between them of over 0.2 eV (0.61 on average) were 25% off, and 100% had the right sign. So rev-vdW-DF2 missed our pass mark (0.2 eV and 25%, with differences under 50% off and 85% right in sign). Trends between faces are barely tested. No measured case had a halogen, a precursor or a large ligand, or was on Mo or a compound."], "this_network": {"fragments": 57, "steps": {"with a saddle": 80, "with no saddle on their lowest proposed path": 4, "with an estimated top": 3, "left out for want of a value": 1}, "layers": 15, "left_out": ["Rh(CH2CHCH2)* + H* → Rh* + CH3CHCH2*"]}, "how_steps_are_given": "Each functional's list is the reaction energy and the barrier (electronic, in eV), and log10 of the rate constant per second at 200, 300 and 400 °C. All are for the bare face, and count from reactants that lie apart, so crowding changes them. A rate is the constant times each reactant's coverage, and a landing's is for one site at its dose's pressure. The bonds and the prefactor are rev-vdW-DF2's, and the prefactor goes with the electronic barrier at 300 °C. The lists of fastest steps rank only scissions, chosen transfers and desorption, and not additions or most other reverse steps, which may be faster.", "cycle": {"simulation": "rev-vdW-DF2's at 275 °C", "outcome": "self-limited growth", "its last cycle's balance for each Rh atom, to two figures, without traces but with side reactions, which an endless supply of gas can make huge": "Rh(CH2CHCH2)(CO)2(g) + 1.3 SiH4(g) → 0.33 Rh3Si4(s) + 0.93 CH3CHCH2(g) + 0.06 CH2CCH2(g) + 2 CO(g) + 2.2 H2(g)", "route": "One closed route along that cycle's net flows, for one unit of Rh3Si4. Others run beside it, so its net reaction needn't be the balance. On balance this route takes up no H2.", "net": {"reaction": "3 Rh(CH2CHCH2)(CO)2(g) + 4 SiH4(g) → Rh3Si4(s) + 3 CH3CHCH2(g) + 6 CO(g) + 13/2 H2(g)", "electronic energy, and free energy at 200, 300 and 400 °C with each gas at 1 bar, in eV": {"rev-vdW-DF2": [-3.66, -8.9, -9.94, -10.97], "r²SCAN+rVV10": [-3.8, -9.04, -10.08, -11.11], "optB88-vdW": [-3.16, -8.4, -9.43, -10.47], "RPBE": [-2.56, -7.8, -8.83, -9.87]}, "agreement": "The functionals agree on the sign at 300 °C, where they differ by up to 1.25 eV, or 13% of its mean size.", "by_other_methods": {"about": "Enthalpy at 298 K, partly from measurement. The gases and the solid's free atoms are in each method, in Gaussians, with rev-vdW-DF2's vibrations. The atoms condense by their elements' measured enthalpies of sublimation (CRC Handbook, 2000), and a compound forms from its elements in rev-vdW-DF2. It has no spin–orbit coupling, whose lowering of a heavy atom would put deposition further downhill. No rate or simulation uses it. Against the tabulated enthalpies of 12 reductions of gaseous halides and oxides by H₂, the mean absolute error was 0.46 eV (20% of the mean size) in ωB97M-V, 0.55 (23%) in ωB97M(2) and 0.35 (15%) in CCSD(T). So ωB97M-V missed our pass mark (0.5 eV and 15%). On the 26 reactions by which the slabs' methods were checked, the mean absolute error was 0.72 eV (21% of the mean size) in ωB97M-V, 0.85 (25%) in ωB97M(2) and 0.32 (9.4%) in CCSD(T). On the 3 that burn ligands, the mean absolute error was 1.68 eV (2.7% of the mean size) in ωB97M-V, 1.68 (2.7%) in ωB97M(2) and 0.32 (2.1%) in CCSD(T) (on the 1 that gave a value). No scored case had Rh or Ir.", "enthalpy_at_25_°C_eV": {"CCSD(T)": -6.19, "ωB97M-V": -6.88, "ωB97M(2)": -5.08}}}, "doses": [{"dose": "Rh(CH2CHCH2)(CO)2", "sum": "3 Rh(CH2CHCH2)(CO)2(g) + 3 Si* → 3 RhSi(s) + 3/2 CH3CHCH2(g) + 3/2 CH2CHCH* + 6 CO(g)", "steps": [{"step": "Rh(CH2CHCH2)(CO)2(g) → Rh(CH2CHCH2)(CO)2*", "times": "3", "rev-vdW-DF2": [-2.82, 0.0, 3.8, 3.7, 3.7], "r²SCAN+rVV10": [-3.15, 0.0, 3.8, 3.7, 3.7], "optB88-vdW": [-2.73, 0.0, 3.8, 3.7, 3.7], "RPBE": [-1.04, 0.0, 3.8, 3.7, 3.7]}, {"step": "Rh(CH2CHCH2)(CO)2* → Rh(CH2CHCH2)(CO)* + CO*", "times": "3", "rev-vdW-DF2": [-0.21, 0.5, 8.4, 9.3, 10.0], "r²SCAN+rVV10": [-0.16, 0.57, 7.6, 8.6, 9.4], "optB88-vdW": [-0.3, 0.42, 9.2, 10.0, 10.5], "RPBE": [-0.4, 0.41, 9.4, 10.1, 10.6], "bonds_at_the_saddle": "Rh–C 4.05 Å", "log10_prefactor": 13.7}, {"step": "Rh(CH2CHCH2)(CO)* → Rh(CH2CHCH2)* + CO*", "times": "3", "note": "Its top isn't a converged saddle, but is held where a learned potential's was.", "rev-vdW-DF2": [0.4, -2.2, 0.3, 2.1], "r²SCAN+rVV10": [0.49, 1.59, -4.5, -1.5, 0.5], "optB88-vdW": [0.44, -2.1, 0.4, 2.1], "RPBE": [0.36, 1.43, -2.8, -0.2, 1.6], "log10_prefactor": 12.4}, {"step": "Rh(CH2CHCH2)* → Rh* + CH2CHCH2*", "times": "3", "note": "Its lowest proposed path had no saddle. Any further barrier is the height of a pose on that path over the lowest one.", "rev-vdW-DF2": [0.77, 1.04, 1.8, 3.8, 5.1], "r²SCAN+rVV10": [0.86, 1.14, 0.7, 2.9, 4.4], "optB88-vdW": [0.7, 0.99, 2.4, 4.2, 5.5], "RPBE": [0.77, 1.18, 0.3, 2.5, 4.1], "log10_prefactor": 12.9}, {"step": "CH2CHCH2* → CH2CHCH* + H*", "times": "3/2", "rev-vdW-DF2": [0.12, 0.94, 3.6, 5.2, 6.3], "r²SCAN+rVV10": [0.05, 0.99, 3.1, 4.8, 5.9], "optB88-vdW": [0.11, 0.97, 3.4, 5.0, 6.2], "RPBE": [0.23, 0.99, 3.2, 4.8, 6.0], "bonds_at_the_saddle": "C–H 1.19 Å", "log10_prefactor": 13.5}, {"step": "CH2CHCH2* + H* → CH3CHCH2*", "times": "3/2", "rev-vdW-DF2": [0.0, 0.62, 7.1, 8.2, 9.0], "r²SCAN+rVV10": [0.06, 0.7, 6.3, 7.5, 8.3], "optB88-vdW": [-0.02, 0.68, 6.5, 7.7, 8.5], "RPBE": [-0.05, 0.69, 6.3, 7.6, 8.4], "bonds_at_the_saddle": "C–H 1.47 Å", "log10_prefactor": 13.6}, {"step": "CH3CHCH2* → CH3CHCH2(g)", "times": "3/2", "rev-vdW-DF2": [0.96, 0.96, 8.3, 9.9, 11.1], "r²SCAN+rVV10": [1.1, 1.1, 6.8, 8.7, 10.0], "optB88-vdW": [1.02, 1.02, 7.6, 9.4, 10.6], "RPBE": [0.26, 0.26, 13.0, 13.1, 13.1], "log10_prefactor": 18.4}, {"step": "CO* → CO(g)", "times": "6", "rev-vdW-DF2": [1.28, 1.28, 3.1, 5.3, 6.8], "r²SCAN+rVV10": [1.32, 1.32, 2.7, 5.0, 6.5], "optB88-vdW": [1.23, 1.23, 3.6, 5.7, 7.2], "RPBE": [0.81, 0.81, 8.1, 9.4, 10.4], "log10_prefactor": 16.6}, {"step": "Rh* → Rh(s)", "times": "3", "reaction_energy_eV": {"rev-vdW-DF2": -0.7, "r²SCAN+rVV10": -0.77, "optB88-vdW": -0.65, "RPBE": -0.54}}, {"step": "3/4 Rh(s) + Si* → 1/4 Rh3Si4(s)", "times": "4", "reaction_energy_eV": {"rev-vdW-DF2": -0.84, "r²SCAN+rVV10": -1.01, "optB88-vdW": -0.78, "RPBE": -0.84}}, {"step": "Rh3Si4(s) → 3 RhSi(s) + Si*", "reaction_energy_eV": {"rev-vdW-DF2": -0.31, "r²SCAN+rVV10": -0.2, "optB88-vdW": -0.33, "RPBE": -0.3}}]}, {"dose": "SiH4", "sum": "3 RhSi(s) + 3/2 CH2CHCH* + 4 SiH4(g) → Rh3Si4(s) + 3/2 CH3CHCH2(g) + 13/2 H2(g) + 3 Si*", "steps": [{"step": "SiH4(g) → SiH4*", "times": "4", "rev-vdW-DF2": [-0.42, 0.0, 5.2, 5.1, 5.1], "r²SCAN+rVV10": [-0.51, 0.0, 5.2, 5.1, 5.1], "optB88-vdW": [-0.37, 0.0, 5.2, 5.1, 5.1], "RPBE": [0.14, 0.14, 1.1, 1.6, 1.9]}, {"step": "SiH4* → SiH3* + H*", "times": "4", "rev-vdW-DF2": [-1.01, 0.09, 12.1, 12.3, 12.4], "r²SCAN+rVV10": [-1.13, 0.12, 11.8, 12.0, 12.2], "optB88-vdW": [-0.97, 0.05, 12.5, 12.6, 12.7], "RPBE": [-0.95, 0.05, 12.5, 12.6, 12.7], "bonds_at_the_saddle": "Si–H 1.60 Å", "log10_prefactor": 13.1}, {"step": "SiH3* → SiH2* + H*", "times": "4", "rev-vdW-DF2": [-0.09, 0.2, 11.1, 11.4, 11.6], "r²SCAN+rVV10": [-0.11, 0.19, 11.1, 11.4, 11.7], "optB88-vdW": [-0.14, 0.19, 11.1, 11.4, 11.7], "RPBE": [-0.1, 0.2, 11.0, 11.4, 11.6], "bonds_at_the_saddle": "Si–H 1.99 Å", "log10_prefactor": 13.1}, {"step": "SiH2* → SiH* + H*", "times": "4", "rev-vdW-DF2": [0.03, 0.46, 8.1, 8.9, 9.5], "r²SCAN+rVV10": [0.0, 0.49, 7.8, 8.7, 9.3], "optB88-vdW": [0.04, 0.52, 7.4, 8.3, 9.0], "RPBE": [-0.13, 0.36, 9.2, 9.8, 10.2], "bonds_at_the_saddle": "Si–H 1.71 Å", "log10_prefactor": 12.9}, {"step": "SiH* → Si* + H*", "times": "4", "rev-vdW-DF2": [-0.23, 0.35, 9.7, 10.3, 10.7], "r²SCAN+rVV10": [-0.21, 9.4, 10.1, 10.5], "optB88-vdW": [-0.28, 9.4, 10.1, 10.5], "RPBE": [-0.21, 0.4, 9.1, 9.8, 10.3], "bonds_at_the_saddle": "Si–H 1.58 Å", "log10_prefactor": 13.4}, {"step": "CH2CHCH* + H* → CH2CHCH2*", "times": "3/2", "rev-vdW-DF2": [-0.12, 0.82, 4.5, 6.1, 7.2], "r²SCAN+rVV10": [-0.05, 0.95, 3.2, 5.0, 6.2], "optB88-vdW": [-0.11, 0.85, 4.2, 5.8, 6.9], "RPBE": [-0.23, 0.75, 5.3, 6.7, 7.7], "bonds_at_the_saddle": "C–H 1.19 Å", "log10_prefactor": 13.3}, {"step": "CH2CHCH2* + H* → CH3CHCH2*", "times": "3/2", "values": "as above"}, {"step": "CH3CHCH2* → CH3CHCH2(g)", "times": "3/2", "values": "as above"}, {"step": "3 RhSi(s) + Si* → Rh3Si4(s)", "reaction_energy_eV": {"rev-vdW-DF2": 0.31, "r²SCAN+rVV10": 0.2, "optB88-vdW": 0.33, "RPBE": 0.3}}, {"step": "2 H* → H2*", "times": "13/2", "note": "Its top is the highest of several saddles.", "rev-vdW-DF2": [0.52, 0.73, 6.4, 7.7, 8.5], "r²SCAN+rVV10": [0.69, 0.84, 5.3, 6.7, 7.7], "optB88-vdW": [0.55, 0.88, 4.9, 6.4, 7.5], "RPBE": [0.46, 0.84, 5.3, 6.7, 7.7], "bonds_at_the_saddle": "H–H 1.30 Å", "log10_prefactor": 14.1}, {"step": "H2* → H2(g)", "times": "13/2", "rev-vdW-DF2": [0.05, 0.05, 11.7, 11.7, 11.6], "r²SCAN+rVV10": [0.05, 0.05, 11.7, 11.7, 11.6], "optB88-vdW": [0.07, 0.07, 11.6, 11.5, 11.5], "RPBE": [-0.01, 0.0, 12.4, 12.3, 12.1], "log10_prefactor": 12.2}]}]}, "competing_reactions": {"fastest_steps_of_each_reactant_and_ligand": {"Rh(CH2CHCH2)(CO)2*": [{"step": "Rh(CH2CHCH2)(CO)2* → Rh(CO)2* + CH2CHCH2*", "rev-vdW-DF2": [-0.45, 0.15, 12.2, 12.5, 12.7], "r²SCAN+rVV10": [-0.45, 0.16, 12.0, 12.3, 12.5], "optB88-vdW": [-0.54, 0.06, 13.0, 13.1, 13.1], "RPBE": [-0.83, 0.0, 13.0, 13.1, 13.1], "bonds_at_the_saddle": "Rh–C 2.67 Å", "log10_prefactor": 13.7}, {"step": "Rh(CH2CHCH2)(CO)2* + H* → Rh(CO)2* + CH3CHCH2*", "note": "Its top isn't a converged saddle, but is held where a learned potential's was.", "rev-vdW-DF2": [-0.45, 9.5, 10.2, 10.7], "r²SCAN+rVV10": [-0.39, 0.45, 8.7, 9.5, 10.1], "optB88-vdW": [-0.56, 0.32, 10.1, 10.7, 11.1], "RPBE": [-0.88, 0.28, 10.6, 11.1, 11.4], "log10_prefactor": 13.5}, {"step": "Rh(CH2CHCH2)(CO)2* → Rh(CH2CHCH2)(CO)* + CO*", "values": "as above"}, {"step": "Rh(CH2CHCH2)(CO)2* → Rh(CH2CHCH2)(CO)2(g)", "rev-vdW-DF2": [2.82, 2.82, -9.8, -4.8, -1.2], "r²SCAN+rVV10": [3.15, 3.15, -13.4, -7.7, -3.7], "optB88-vdW": [2.73, 2.73, -8.9, -4.0, -0.5], "RPBE": [1.04, 1.04, 9.2, 10.9, 12.2], "log10_prefactor": 20.1}], "SiH4*": [{"step": "SiH4* → SiH3* + H*", "values": "as above"}, {"step": "SiH4* → SiH4(g)", "rev-vdW-DF2": [0.42, 0.42, 11.1, 11.7, 12.1], "r²SCAN+rVV10": [0.51, 0.51, 10.1, 10.9, 11.5], "optB88-vdW": [0.37, 0.37, 11.6, 12.2, 12.5], "RPBE": [-0.14, 0.0, 13.0, 13.1, 13.1], "log10_prefactor": 15.4}], "H2*": [{"step": "H2* → H2(g)", "values": "as above"}, {"step": "H2* → 2 H*", "note": "Its top is the highest of several saddles.", "rev-vdW-DF2": [-0.52, 0.21, 8.6, 8.8, 9.0], "r²SCAN+rVV10": [-0.69, 0.15, 9.3, 9.4, 9.5], "optB88-vdW": [-0.55, 0.32, 7.4, 7.8, 8.1], "RPBE": [-0.46, 0.39, 6.7, 7.3, 7.7], "bonds_at_the_saddle": "H–H 1.30 Å", "log10_prefactor": 10.7}], "CH2CHCH2*": [{"step": "CH2CHCH2* → CH2CHCH* + H*", "values": "as above"}, {"step": "CH2CHCH2* → CH2CCH2* + H*", "rev-vdW-DF2": [0.42, 1.26, 1.0, 3.0, 4.5], "r²SCAN+rVV10": [1.33, 0.2, 2.4, 3.9], "optB88-vdW": [0.43, 1.4, -0.5, 1.7, 3.4], "RPBE": [0.63, 1.48, -1.3, 1.1, 2.8], "bonds_at_the_saddle": "C–H 1.72 Å", "log10_prefactor": 14.1}], "CO*": [{"step": "CO* → CO(g)", "values": "as above"}, {"step": "CO* → C* + O*", "rev-vdW-DF2": [1.58, 2.48, -13.8, -9.2, -6.0], "r²SCAN+rVV10": [1.52, 2.57, -14.7, -10.0, -6.7], "optB88-vdW": [1.5, 2.41, -13.0, -8.6, -5.5], "RPBE": [1.65, 2.48, -13.8, -9.2, -6.0], "bonds_at_the_saddle": "C–O 2.26 Å", "log10_prefactor": 12.6}]}, "the_precursor_alone": {"about": "One dose and purge of the precursor on the clean face at 400 °C, in rev-vdW-DF2's simulation.", "gases_given_off_less_taken_up_per_nm2": {"CO(g)": 83, "Rh(CH2CHCH2)(CO)2(g)": -42, "CH3CHCH2(g)": 23, "CH2CCH2(g)": 14, "C2H2(g)": 6.9, "H2(g)": 0.53, "C2H4(g)": 0.073}, "left_on_each_nm2": {"C2*": 0.12, "Rh*": 0.094}, "one_of_its_routes": "Rh(CH2CHCH2)(CO)2(g) → Rh(s) + 1/2 CH3CHCH2(g) + 1/2 CH2CCH2(g) + 2 CO(g)", "steps": [{"step": "Rh(CH2CHCH2)(CO)2(g) → Rh(CH2CHCH2)(CO)2*", "values": "as above"}, {"step": "Rh(CH2CHCH2)(CO)2* → Rh(CH2CHCH2)(CO)* + CO*", "values": "as above"}, {"step": "Rh(CH2CHCH2)(CO)* → Rh(CH2CHCH2)* + CO*", "values": "as above"}, {"step": "Rh(CH2CHCH2)* → Rh* + CH2CHCH2*", "values": "as above"}, {"step": "CH2CHCH2* → CH2CCH2* + H*", "times": "1/2", "values": "as above"}, {"step": "CH2CHCH2* + H* → CH3CHCH2*", "times": "1/2", "values": "as above"}, {"step": "CH3CHCH2* → CH3CHCH2(g)", "times": "1/2", "values": "as above"}, {"step": "CH2CCH2* → CH2CCH2(g)", "times": "1/2", "rev-vdW-DF2": [1.84, 1.84, -0.6, 2.6, 4.9], "r²SCAN+rVV10": [2.06, 2.06, -3.0, 0.7, 3.2], "optB88-vdW": [1.79, 1.79, -0.1, 3.1, 5.3], "RPBE": [0.94, 0.94, 9.0, 10.6, 11.7], "log10_prefactor": 18.8}, {"step": "CO* → CO(g)", "times": "2", "values": "as above"}, {"step": "Rh* → Rh(s)", "values": "as above"}]}, "by_thermodynamics": {"about": "Each reactant's most favourable overall reaction by itself or with the film, whatever its rate, among the calculated solids and this network's gases, by rev-vdW-DF2's free energy at 300 °C.", "Rh(CH2CHCH2)(CO)2": {"reaction": "4 RhSi(s) + Rh(CH2CHCH2)(CO)2(g) → Rh5Si3(s) + SiO2(s) + 15/4 C(s) + 5/4 CH4(g)", "electronic energy, and free energy at 200, 300 and 400 °C with each gas at 1 bar, in eV": {"rev-vdW-DF2": [-7.3, -6.84, -6.76, -6.67], "r²SCAN+rVV10": [-7.89, -7.44, -7.36, -7.26], "optB88-vdW": [-7.48, -7.03, -6.95, -6.85], "RPBE": [-5.54, -5.08, -5.0, -4.91]}, "agreement": "The functionals agree on the sign at 300 °C, where they differ by up to 2.36 eV, or 36% of its mean size."}, "SiH4": {"reaction": "3 RhSi(s) + SiH4(g) → Rh3Si4(s) + 2 H2(g)", "electronic energy, and free energy at 200, 300 and 400 °C with each gas at 1 bar, in eV": {"rev-vdW-DF2": [-0.26, -0.77, -0.87, -0.97], "r²SCAN+rVV10": [-0.26, -0.77, -0.87, -0.97], "optB88-vdW": [-0.15, -0.66, -0.75, -0.85], "RPBE": [-0.06, -0.58, -0.67, -0.77]}, "agreement": "The functionals agree on the sign at 300 °C, where they differ by up to 0.20 eV, or 25% of its mean size."}, "H2": "none"}, "decomposition_in_the_gas": {"method": "Single points in Gaussian bases in our DFT code, on PBE0-D3(BJ) structures, for the single steps that a search with the learned potential OrbMol-v2 found likeliest. Saddles have transition-state theory's rates, and bonds that break without one a ceiling, from rejoining at every collision. The rates are for 10 Pa of the vapour in 100 Pa of N2, and are forward ones alone, so less is lost where the products rejoin. Surfaces, chains and routes of several steps aren't counted, and can be far faster. Against 5 measured rates of silanes' and aluminium alkyls' eliminations at high pressure, the rates were off by a mean factor of 18.1 in ωB97M-V, 19.8 in PBE0-D3(BJ) and 86.0 in r²SCAN-D4. As free-energy barriers, in ωB97M-V, 8 differences between them of over 0.2 eV (0.68 on average) were 29% off, and 100% had the right sign. So ωB97M-V missed our pass mark (tenfold, with differences under 50% off and 85% right in sign). No transition metal's rate was checked, nor the slowing at low pressure. These rates aren't in the simulation.", "Rh(CH2CHCH2)(CO)2": {"fastest_at_400_°C": "Rh(CH2CHCH2)(CO)2 → Rh(CH2CHCH2)(CO) + CO", "log10 of a ceiling on the calculated channels' forward rate per second at 200, 300 and 400 °C": {"ωB97M-V": [-1.3, 1.8, 3.7], "PBE0-D3(BJ)": [-3.8, 0.0, 2.5], "r²SCAN-D4": [-5.3, -1.3, 1.5], "ωB97M(2)": [-3.3, 0.4, 2.8], "CCSD(T)": [-2.2, 1.2, 3.3]}}, "SiH4": {"fastest_at_400_°C": "SiH4 → SiH2 + H2", "doubts": ["This molecule is one of the check's. At 837 °C and high pressure, ωB97M-V's rate for single molecules is 7.4 times too slow."], "log10 of the calculated channels' forward rate per second at 200, 300 and 400 °C": {"ωB97M-V": [-13.9, -9.4, -6.3], "PBE0-D3(BJ)": [-14.8, -10.2, -6.9], "r²SCAN-D4": [-15.2, -10.5, -7.2], "ωB97M(2)": [-14.9, -10.2, -7.0], "CCSD(T)": [-14.4, -9.8, -6.7]}}, "H2": {"fastest_at_400_°C": "H2 → 2 H", "log10 of a ceiling on the calculated channels' forward rate per second at 200, 300 and 400 °C": {"ωB97M-V": [-39.8, -31.6, -25.8], "PBE0-D3(BJ)": [-38.0, -30.1, -24.5], "r²SCAN-D4": [-39.4, -31.3, -25.6], "ωB97M(2)": [-39.8, -31.6, -25.8], "CCSD(T)": [-40.2, -31.9, -26.1]}}}}, "simulated_growth": {"about": "Simulated every 25 °C. Growth is the metal's atoms a nm² in the last cycle, and counts from 0.15. It's unlimited, as in chemical vapour deposition, if it's over 30 or if a dose of the precursor by itself still deposits over a quarter as much after 200 to 1,900 s of it, on the shared steps, which lack any traps or routes that this cycle's add. That deposit may then still be changing, by tenfold or more. What one reactant deposits otherwise is named at about that share, and etching is a net loss of the metal. Such rates assume an endless supply of gas. Self-limited growth needn't be saturated, since the cycle may clear the residues that stop a reactant by itself. A window is where growth is self-limited, the metal's share of the deposit is within 9 at.% of the film's, the precursor doesn't go on depositing with its residues, and no foreign solid is named. One is named only if it's favoured at the end of every dose (in unlimited growth, of the precursor's), among the elements and the incomplete set of compounds, nearly all binary, that were calculated. The face also has to hold over one atom a nm² of each of its foreign elements, even if only in whole ligands, so a solid may be favoured within a window too. Of several, the one that gains most for each of its atoms is named, though another may be more stable. Where the cycles swing, and no solid passes that test in all of them, one that passes it in over half of them is named. All four functionals put every checked deposition from a halide, a carbonyl or RuO4 too far uphill, by about half of its enthalpy's mean size, so a lack of growth, or etching, may be false even where they agree.", "doubt": "At 225 to 325 °C in rev-vdW-DF2; 250 to 350 °C in r²SCAN+rVV10; 200 to 350 °C in optB88-vdW; 200 to 250 and 625 °C in RPBE the deposit's ratio of Si to Rh is over an eighth off 1, so some or all of it is another silicide or the metal, though it counts as RhSi. Any metal from the precursor by itself grows at this compound face's rates, though it would soon cover the face, so such growth may be false. The precursor's carbon has no sink in the model's main runs, so any that stays shuts the face, and limits the growth by assumption. A lack of deposition by the precursor alone, or a window's upper end, is therefore no sign that it's stable. In the other limit, if its carbon can also become graphite with no barrier, which may be too easy, the precursor alone first goes on depositing at 300 °C in rev-vdW-DF2. Only bare C atoms and chains become graphite, so any other fragments can jam the face, and delay that by over 100 K. In rev-vdW-DF2 at 275 °C more of the metal goes into Rh3Si4 than into RhSi. It counts as the film because the whole deposit is within 9 at.% of its composition. In rev-vdW-DF2 at 325 to 375 °C a dose converts or removes nearly all of the main solid in the one layer within reach, so with a deeper reach it might go on.", "rev-vdW-DF2": {"outcomes": {"50 to 125 °C": "no growth of RhSi", "150 °C": "no growth of RhSi, with solid SiO2 favoured", "175 to 200 °C": "self-limited growth, with solid SiO2 favoured", "225 to 300 °C": "self-limited growth", "325 °C": "self-limited growth; a dose converts or removes nearly all of the main solid within reach, so the amounts may depend on that assumed depth", "350 to 375 °C": "unlimited growth, with solid C favoured; a dose converts or removes nearly all of the main solid within reach, so the amounts may depend on that assumed depth", "400 to 650 °C": "unlimited growth, with solid C favoured"}, "°C": [100, 150, 200, 250, 300, 350, 400], "Rh in a cycle": [0, 0.12, 2.7, 4.5, 11, 17, 42], "Si in a cycle": [0, 3.6, 6.0, 15, 23, 56], "Rh from the precursor alone, with no sink for its carbon": [0, 0.0074, 0.025, 0.013, 0.43, 14, 41], "Rh from the precursor alone, if its residues can form solids, and its carbon graphite, with no barrier": [0, 0.0074, 0.025, 0.013, 0.47, 14, 45], "C left in broken ligands by its first dose": [3.2, 7.8, 9.2, 0.93, 0.27], "at_150_°C_where_the_cycles_give_no_growth": {"left_on_each_nm2": {"Si*": 15, "Rh(CO)2*": 3.3, "Rh(CO)*": 0.34}, "most_limiting_step": "Rh(CO)* → Rh* + CO*, in the dose and purge of SiH4. Its barrier on the bare face is 1.24 eV. Made ten times faster both ways, it raises the growth a few cycles later from 0.12 to 0.49, the most of 14 tried that pile up no residue. Over the last 20 of 200 more cycles the mean growth is 0.5 with that haste, and 0.12 without. It makes a bare adatom, which real growth may not need."}}, "r²SCAN+rVV10": {"outcomes": {"50 to 150 °C": "no growth of RhSi", "175 °C": "no growth of RhSi, with solid SiO2 favoured", "200 to 225 °C": "self-limited growth, with solid SiO2 favoured", "250 to 350 °C": "self-limited growth", "375 °C": "unlimited growth, with solid C favoured", "400 to 425 °C": "unlimited growth, with solid C favoured; a dose converts or removes nearly all of the main solid within reach, so the amounts may depend on that assumed depth", "450 to 650 °C": "unlimited growth, with solid C favoured"}, "°C": [100, 150, 200, 250, 300, 350, 400], "Rh in a cycle": [0, 0.016, 0.75, 3.1, 5.0, 7.7, 16], "Si in a cycle": [0, 0.022, 1.0, 4.2, 6.7, 10, 22], "Rh from the precursor alone, with no sink for its carbon": [0, 0, 0, 0.027, 0.04, 0.91, 12], "Rh from the precursor alone, if its residues can form solids, and its carbon graphite, with no barrier": [0, 0, 0, 0.027, 0.043, 1.0, 14], "where_the_layer_swings_from_cycle_to_cycle_so_that_the_last_ones'_mean_is_given": "150 °C", "C left in broken ligands by its first dose": [1.8, 2.2, 5.3, 5.2, 1.8], "at_175_°C_where_the_cycles_give_no_growth": {"left_on_each_nm2": {"Si*": 15, "Rh(CO)2*": 3.5, "Rh(CO)*": 0.21}, "most_limiting_step": "Rh(CO)* → Rh* + CO*, in the dose and purge of H2. Its barrier on the bare face is 1.32 eV. Made ten times faster both ways, it raises the growth a few cycles later from 0.074 to 0.27, the most of 14 tried that pile up no residue. Over the last 20 of 200 more cycles the mean growth is 0.27 with that haste, and 0.074 without. It makes a bare adatom, which real growth may not need."}}, "optB88-vdW": {"outcomes": {"50 to 100 °C": "no growth of RhSi", "125 °C": "no growth of RhSi, with solid SiO2 favoured", "150 to 175 °C": "self-limited growth, with solid SiO2 favoured", "200 to 300 °C": "self-limited growth", "325 to 350 °C": "self-limited growth; a dose converts or removes nearly all of the main solid within reach, so the amounts may depend on that assumed depth", "375 to 400 °C": "unlimited growth, with solid C favoured; a dose converts or removes nearly all of the main solid within reach, so the amounts may depend on that assumed depth", "425 to 650 °C": "unlimited growth, with solid C favoured"}, "°C": [100, 150, 200, 250, 300, 350, 400], "Rh in a cycle": [0.012, 0.97, 2.9, 4.6, 13, 15, 18], "Si in a cycle": [0.017, 1.3, 3.9, 6.1, 17, 19, 24], "Rh from the precursor alone, with no sink for its carbon": [0, 0, 0.019, 0, 0.06, 1.6, 16], "Rh from the precursor alone, if its residues can form solids, and its carbon graphite, with no barrier": [0, 0, 0.019, 0, 0.064, 17], "C left in broken ligands by its first dose": [2.7, 0.44, 4.2, 8.4, 15, 15, 0.033], "at_125_°C_where_the_cycles_give_no_growth": {"left_on_each_nm2": {"Si*": 15, "Rh(CO)2*": 3.5}, "most_limiting_step": "Rh(CO)* → Rh* + CO*, in the dose and purge of H2. Its barrier on the bare face is 1.16 eV. Made ten times faster both ways, it raises the growth a few cycles later from 0.075 to 0.28, the most of 14 tried that pile up no residue. Over the last 20 of 200 more cycles the mean growth is 0.28 with that haste, and 0.075 without. It makes a bare adatom, which real growth may not need."}}, "RPBE": {"outcomes": {"50 to 75 °C": "no growth of RhSi", "100 to 225 °C": "self-limited growth", "250 °C": "self-limited growth; a dose converts or removes nearly all of the main solid within reach, so the amounts may depend on that assumed depth", "275 to 300 °C": "unlimited growth, with solid C favoured; a dose converts or removes nearly all of the main solid within reach, so the amounts may depend on that assumed depth", "325 to 600 °C": "unlimited growth, with solid C favoured", "625 to 650 °C": "unlimited growth"}, "°C": [100, 150, 200, 250, 300, 350, 400], "Rh in a cycle": [0.5, 4.7, 6.4, 10, 13, 13, 22], "Si in a cycle": [0.51, 4.9, 7.5, 14, 17, 17, 29], "Rh from the precursor alone, with no sink for its carbon": [0, 0.022, 0.0064, 1.2, 7.5, 43, 310], "Rh from the precursor alone, if its residues can form solids, and its carbon graphite, with no barrier": [0, 0.022, 0.0064, 1.2, 7.5, 43, 310], "where_the_layer_swings_from_cycle_to_cycle_so_that_the_last_ones'_mean_is_given": "250 °C", "C left in broken ligands by its first dose": [0.072, 0.21, 4.8, 11, 1.5, 0.011, 0], "at_75_°C_where_the_cycles_give_no_growth": {"left_on_each_nm2": {"SiCH2CHCH2*": 3.4, "Rh(CH2CHCH2)(CO)*": 2.4, "Rh(CO)*": 0.44, "Si*": 0.25}, "most_limiting_step": "Rh(CO)* → Rh* + CO*, in the dose and purge of SiH4. Its barrier on the bare face is 1.08 eV. Made ten times faster both ways, it raises the growth a few cycles later from 0.026 to 0.16, the most of 12 tried that pile up no residue. Over the last 20 of 200 more cycles the mean growth is 0.17 with that haste, and 0.026 without. It makes a bare adatom, which real growth may not need."}}, "rev-vdW-DF2, if every adsorbate crowds every other": {"50 to 150 °C": "no growth of RhSi", "175 °C": "self-limited growth", "200 °C": "self-limited growth, with solid SiO2 favoured; a dose converts or removes nearly all of the main solid within reach, so the amounts may depend on that assumed depth", "225 to 275 °C": "self-limited growth", "300 to 375 °C": "unlimited growth, with solid C favoured", "400 to 600 °C": "no growth of RhSi", "625 to 650 °C": "unlimited growth, with solid C favoured"}}, "one_simulated_cycle": {"about": "Cycle 3 of rev-vdW-DF2's simulation at 275 °C, on each nm². Only the largest amounts are given.", "doses": [{"dose": "Rh(CH2CHCH2)(CO)2", "gases_given_off_less_taken_up": {"CO(g)": 14, "Rh(CH2CHCH2)(CO)2(g)": -6.9, "CH3CHCH2(g)": 3.1, "CH2CCH2(g)": 0.41, "H2(g)": 0.26, "C2H2(g)": 0.084}, "left_after_its_purge": {"Si*": 10, "CH2CHCH*": 3.1, "SiCH2CHCH2*": 0.16}, "change_in_solids": {"RhSi(s)": 12, "Rh3Si4(s)": -1.9}}, {"dose": "SiH4", "gases_given_off_less_taken_up": {"H2(g)": 15, "SiH4(g)": -9.2, "CH3CHCH2(g)": 3.3}, "left_after_its_purge": {"Si*": 15}, "change_in_solids": {"RhSi(s)": -12, "Rh3Si4(s)": 4.2}}, {"dose": "H2", "gases_given_off_less_taken_up": {}, "left_after_its_purge": {"Si*": 15}, "change_in_solids": {}}]}, "simulated_window_up_to_400_°C": {"rev-vdW-DF2": "225 to 325 °C", "r²SCAN+rVV10": "250 to 350 °C", "optB88-vdW": "200 to 350 °C", "RPBE": "100 to 250 °C", "agreement": "All have one, and share 250 °C.", "rev-vdW-DF2, if every adsorbate crowds every other": "175 and 225 to 275 °C", "rev-vdW-DF2, if the steps whose tops weren't found have no barrier": "225 to 325 °C", "what the precursor's own deposition leaves of each window if its carbon can also become graphite with no barrier": {"rev-vdW-DF2": "225 to 325 °C", "r²SCAN+rVV10": "250 to 350 °C", "optB88-vdW": "200 to 350 °C", "RPBE": "100 to 250 °C"}, "caveat": "Within rev-vdW-DF2's window, a long dose of the precursor by itself favours solid C. It might go on decomposing on that solid, which the model can't show, so a real window may end far lower.", "solids_within_a_cycle": "At 275 °C rev-vdW-DF2 favours solid C after Rh(CH2CHCH2)(CO)2, by 1.85 eV an atom. The model keeps such atoms on top, for another dose to remove, so a real film may be less pure, or that solid.", "self-limited growth, without the window's other conditions": {"rev-vdW-DF2": "175 to 325 °C", "r²SCAN+rVV10": "200 to 350 °C", "optB88-vdW": "150 to 350 °C", "RPBE": "100 to 250 °C"}}}